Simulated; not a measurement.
{"formula": "LaScAu2Ga2", "space_group": "P-3m1", "property": "electric field gradients and quadrupole couplings", "method": {"name": "r²SCAN", "program": "dft", "known_error": "These runs use's own PAW data, which differ from the ground state's."}, "notes": ["The gradients are for atoms at rest. Vzz is the tensor's principal value of largest size. A coupling is the size of eQVzz/h, for the isotope's tabulated quadrupole moment Q (Stone, IAEA, INDC(NDS)-0833, 2021).", "Spin–orbit coupling is left out, which can move the gradients at and beside Au. In our tests it moved some heavy elements' by next to nothing, and Bi's in Bi₂Se₃ by over half."], "caution": "Some of these results are doubtful; see the notes after them.", "values": {"sites": {"La": {"Vzz_1e21_V_per_m2": -4.96, "asymmetry": 0.0, "isotope": "139La", "quadrupole_coupling_size_MHz": 24.7, "highest_NQR_line_MHz": 5.3}, "Sc": {"Vzz_1e21_V_per_m2": 1.57, "asymmetry": 0.0, "isotope": "45Sc", "quadrupole_coupling_size_MHz": 8.35, "highest_NQR_line_MHz": 1.79}, "Au": {"Vzz_1e21_V_per_m2": 22.3, "asymmetry": 0.0, "Vzz_axis": "along c", "isotope": "197Au", "quadrupole_coupling_size_MHz": 295, "highest_NQR_line_MHz": 148}, "Ga": {"Vzz_1e21_V_per_m2": 8.34, "asymmetry": 0.0, "isotope": "69Ga", "quadrupole_coupling_size_MHz": 34.5, "highest_NQR_line_MHz": 17.2}}}, "structure": {"cell": {"a": 4.472, "c": 7.288}, "sites": [["La", "1a", 0, 0, 0], ["Sc", "1b", 0, 0, 0.5], ["Au", "2d", "1/3", "2/3", 0.2994], ["Ga", "2d", "1/3", "2/3", 0.7025]], "relaxed_in": "r²SCAN", "starting_structure": "a calculated one from the Alexandria database"}, "ground_state": {"method": "r²SCAN", "program": "dft", "energy_above_hull_meV_per_atom": 0, "magnetic_order": "none"}, "notes_on_the_results": {"notes": ["By Löwdin's projections in the DFT code, Au's d orbitals hold 9.52 electrons, and dxy + dx²−y² − (dxz + dyz)/2 − dz² is −0.04, with z along the axis of Vzz. These counts move charge from anions to cations, so they compare only between sites with like neighbours, and to about 0.03 electron. A positive imbalance makes Vzz more positive, but uneven p orbitals, which aren't counted, often outweigh it.", "The gradient at Au is less sure than the known error says. Those of linear gold(I) were 11 to 38% too small, and those of square-planar gold(III) up to 1.9 mm/s off, most of all where the measured one is near zero.", "At La, Sc and Ga, a coarser mesh of k-points may change the gradient by up to a quarter, or by 0.04 × 10²¹ V/m² where it is small."]}, "run_times": {"this_property": ["r²SCAN single point with electric field gradients (6 atoms, 3,564 k-points): 49 s on 4 vCPUs (Intel Xeon).", "r²SCAN single point with electric field gradients on a coarser k-mesh as a check (6 atoms, 1,764 k-points): 41 s on 4 vCPUs (Intel Xeon).", "r²SCAN single point (6 atoms, 847 k-points): 29 s on 4 vCPUs (AMD EPYC).", "Together these used 7.9 vCPU-minutes."]}}